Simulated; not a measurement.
{"formula": "V3Br7Cl", "space_group": "P3m1", "property": "one free layer's structure and bands, and the energy to peel it off the crystal", "method": {"name": "r²SCAN+U+rVV10 (U = 1 eV on V)", "program": "dft", "known_error": "Layers with moments or a Hubbard U are all but untested against measurement, and in our tests of r²SCAN+rVV10 on others its exfoliation energies lay within the wide scatter of measurements for three crystals and 35% under the one measurement for a fourth, and of gapless layers only graphene has been compared, whose work function it put 0.3 eV too low."}, "notes": ["The layer is polar, so its work functions are for its lower face and then its upper one, by the heights in its structure.", "The layer's gap and levels depend on the Hubbard U, and on the program: in our tests on three such layers, two programs' gaps differed by 0.03 to 0.5 eV.", "The layer's values leave out spin–orbit coupling.", "The free layer keeps the order of spins that it has within the crystal, and no other was tried.", "The shortest contact between the crystal's layers is Br–Br.", "The layer was relaxed with about 14 Å of vacuum between its images, keeping its symmetry, and wasn't tested for distortions or unstable vibrations. Its cell is converged to about 0.3% by its stress, with any steps made between relaxations in fixed cells.", "The space group and the ground state are the bulk crystal's, as are the sizes of the errors in the later notes, though their warnings about the method hold for the layer too.", "The remaining notes are on the crystal's structure and ground state.", "r²SCAN+U+rVV10 can choose the wrong magnetic order, or give one to a crystal that really has none."], "caution": "Some of these results are doubtful; see the notes after them.", "values": {"exfoliation_energy_meV_per_Å2": 13.9, "exfoliation_energy_meV_per_atom": 60, "layer_band_gap_eV": 0.0, "layer_states_at_fermi_level_per_eV_per_atom": 0.59, "layer_gap_of_one_spin_eV": 3.76, "layer_work_function_eV": [5.88, 5.79], "layer_step_in_vacuum_level_eV": 0.09, "layer_magnetic_order": "ferromagnetic", "layer_net_moment_μB_per_formula_unit": 7.0, "layer_thickness_between_outermost_nuclei_Å": 2.94, "layer_strain_when_freed_percent": 0.0, "layer_spacing_in_the_crystal_Å": 6.03, "shortest_contact_between_layers_Å": 3.76}, "structure": {"free_layer": {"layer_group_in_its_standard_setting": "p3m1", "cell": {"a": 7.394, "b": 7.394, "gamma": 120.0}, "columns": ["element", "x", "y", "height_Å", "moment_within_its_sphere_μB"], "atoms": [["V", 0.1654, 0.3307, -0.045, 2.14], ["V", 0.1654, 0.8346, -0.045, 2.14], ["V", 0.6693, 0.8346, -0.045, 2.14], ["Br", 0.0092, 0.5046, -1.469, -0.06], ["Br", 0.4954, 0.5046, -1.469, -0.06], ["Br", 0.4954, 0.9908, -1.469, -0.06], ["Br", 0.3241, 0.162, 1.393, -0.06], ["Br", 0.8379, 0.162, 1.393, -0.06], ["Br", 0.8379, 0.6759, 1.393, -0.06], ["Br", 0.3333, 0.6667, 1.469, -0.01], ["Cl", 0.0, 0.0, -1.388, 0.0]], "relaxed_in": "r²SCAN+U+rVV10 (U = 1 eV on V)"}, "bulk_crystal": {"cell": {"a": 7.394, "c": 6.034}, "sites": [["V", "3d", 0.1682, 0.8318, 0], ["Br", "1a", 0, 0, 0.2476], ["Br", "3d", 0.4954, 0.5046, 0.2389], ["Br", "3d", 0.8371, 0.1629, 0.7651], ["Cl", "1b", "1/3", "2/3", 0.7774]], "relaxed_in": "r²SCAN+U+rVV10 (U = 1 eV on V)", "starting_structure": "a guess, made by putting other elements into another crystal's structure, and relaxing or resizing it with learned potentials"}}, "ground_state": {"method": "r²SCAN+U+rVV10", "program": "dft", "energy_above_hull_meV_per_atom": 16, "magnetic_order": "ferromagnetic", "kind_of_order_is_decided_in_this_method": false}, "notes_on_the_results": {"notes": ["The crystal's layers may have a better stacking, from which peeling would take more, but the search for it didn't settle.", "The layer is a half-metal, whose Fermi level lies in the gap of one spin.", "Its electrons with a Hubbard U keep the orbitals that they fill in the crystal.", "The remaining notes are on the crystal's structure and ground state.", "The magnetic order is undecided, since the lowest states are too close to rank with confidence.", "The ground state's Fermi level lies about 0.3 eV above a gap of about 0.6 eV, with 1 electron between them for every 11 atoms.", "The crystal comes out as a metal with its U, which suits insulators: a U favours moments, and an order of charges or orbitals that would open a gap can be missed."]}, "run_times": {"this_property": ["r²SCAN+U+rVV10 single point, 4 runs (11 atoms, spin-polarised): from 25 s (64 k-points, cell with vacuum) to 9.7 min (704 k-points) on 16 vCPUs, summing to 12 min.", "r²SCAN+U+rVV10 relaxation in a fixed cell (11 atoms, 64 k-points, spin-polarised, cell with vacuum, 4 steps): 60 s on 16 vCPUs (Intel Xeon).", "r²SCAN+U+rVV10 single point with band energies, 2 runs (11 atoms, 64 k-points, spin-polarised, cell with vacuum): 80 s (bands at 50 k-points) and 1.7 min (bands at 42 k-points) on 16 vCPUs (Intel Xeon).", "Together these used 4.3 vCPU-hours."]}}